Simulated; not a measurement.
{"conductor": "Au (fcc)", "boundary": "Σ83 (119)[1-10] symmetric tilt boundary", "disorientation_deg": 17.9, "series": ["The resistance of grain boundaries in Au (fcc): symmetric tilt about [1-10]", "The resistance of the Σ83 (119)[1-10] symmetric tilt boundary in cubic conductors"], "method": "Landauer transmission at zero bias between two semi-infinite perfect crystals, from plane-wave PAW DFT in our DFT code, in r²SCAN, PBEsol, LAK (the meta-GGA of Lebeda, Aschebrock and Kümmel) and PBEsol+SOC (with spin–orbit coupling), all on one structure. The junction's potential comes from a slab of 124 atoms, with about 15 Å or more of each crystal, k-points that span 38 Å or more, a Gaussian smearing of 0.1 eV and no search for lower electronic states. Each crystal's potential comes from a bulk run of its own. The plane waves fade out smoothly around 420 eV in r²SCAN, 330 eV in PBEsol, 570 eV in LAK and 330 eV in PBEsol+SOC. The conductance per area, G, is averaged over the electrons' energies at 300 K, with the atoms at rest, and is summed over 2,674 inequivalent k-points in r²SCAN, which the program refined. With G₁ and G₂ the perfect crystals' ballistic conductances, the specific resistance is 1/G − (1/G₁ + 1/G₂)/2, a formula that takes the arriving electrons' directions to be randomised. 1 fΩ m² is 10⁻¹⁵ Ω m². In r²SCAN, PBEsol, LAK and PBEsol+SOC we left out the program's second self-consistent run, at 300 K and on refined k-points.", "structure_found_by": "The clean boundary is flat, ordered and at 0 K. 2,656 trials on interatomic potentials, ranked by the learned potential PET-MAD, proposed its forms. r²SCAN relaxed the best in a periodic bicrystal, whose boundaries are about 14 Å apart, and this is the lowest that ended soundly, or the simplest that ties with it. It was then set between two perfect crystals at r²SCAN's lattice, which were held at the offset of that bicrystal's grains, and r²SCAN relaxed the 26 Å between them again, in a slab with about 7 Å or more of each.", "tests": "On 15 ordered grain boundaries in 11 conductors, 25 Å of each crystal in the slab changed the resistance by at most 0.5%. Relaxing a region about 10 Å thicker around each of those boundaries changed its resistance by at most 2%. As a second code, SIESTA with TBtrans repeated 200 of our smaller ordered boundaries in PBEsol, on the same structures and by the same formula. Of those, 95 had a guest, and 183 were drawn at random. It gave no result on 2 more. Our DFT code's whole resistance differed from SIESTA's by a median 1.3%, and by at most 20%.", "lab_check": "This method missed its lab check. As a share of what measured polycrystals show for each boundary crossed, which is itself uncertain by up to twofold, the median resistance of clean coincidence boundaries was about 90% in Al, 20% in Cu and 20% in Ni. Against less certain measurements it was about 50% in Au and 80% in Mo. Aluminium's coherent twin resisted 9 times as much as in its one measurement, in each of two programs. Earlier studies by this method missed too, as real boundaries in bulk metals resisted more than the calculated ones.", "doubts": ["Some of these results are doubtful; see the notes after them."], "results": {"r²SCAN": {"specific_resistance_fOhm_m2": 0.144, "conductance_per_fOhm_m2": 0.7767, "perfect_crystal's_ballistic_conductance_per_fOhm_m2": 0.874, "percent_of_channels_reflected": 11.2, "program's_estimate_of_the_k_sum's_error_in_the_conductance_percent": 0.2}, "PBEsol": {"specific_resistance_fOhm_m2": 0.152, "conductance_per_fOhm_m2": 0.7708, "perfect_crystal's_ballistic_conductance_per_fOhm_m2": 0.873, "percent_of_channels_reflected": 11.7, "program's_estimate_of_the_k_sum's_error_in_the_conductance_percent": 0.3}, "LAK": {"specific_resistance_fOhm_m2": 0.135, "conductance_per_fOhm_m2": 0.7827, "perfect_crystal's_ballistic_conductance_per_fOhm_m2": 0.875, "percent_of_channels_reflected": 10.6, "program's_estimate_of_the_k_sum's_error_in_the_conductance_percent": 0.2}, "PBEsol+SOC": {"specific_resistance_fOhm_m2": 0.168, "conductance_per_fOhm_m2": 0.7604, "perfect_crystal's_ballistic_conductance_per_fOhm_m2": 0.872, "percent_of_channels_reflected": 12.8, "program's_estimate_of_the_k_sum's_error_in_the_conductance_percent": 0.4}}, "range_across_methods_as_percent_of_their_mean": 22.0, "resistivity_that_one_such_boundary_across_a_line_every_10_nm_would_add_uOhm_cm": {"r²SCAN": 1.44, "PBEsol": 1.52, "LAK": 1.35, "PBEsol+SOC": 1.68}, "copper_calculated_likewise": {"boundary": "Σ83 (119)[1-10] symmetric tilt boundary", "specific_resistance_fOhm_m2": {"r²SCAN": 0.109, "PBEsol": 0.11, "LAK": 0.112}, "this_boundary's_over_that": {"r²SCAN": 1.3, "PBEsol": 1.4, "LAK": 1.2}}, "the_boundary": {"about": "In r²SCAN, for the clean boundary in the periodic bicrystal. A bond joins atoms within 3.52 Å. An atom is disturbed if its neighbours lie, as a root mean square, over a tenth of the shortest bond from their places in either grain. The grains are distorted even in their middles, so the bicrystal's two boundaries interact. ", "lattice_constants_A": [4.124, 4.124, 4.124], "energy_J_m2": 0.289, "excess_volume_A3_per_A2": 0.23, "repeat's_area_A2": 38.7, "the_boundary's_plane_is": "a mirror", "disturbed_atoms_per_nm2": 51.6, "net_bonds_missing_per_nm2": 7.7, "shortest_distances_A": {"bicrystal": {"Au–Au": 2.78}, "bulk": {"Au–Au": 2.92}}}, "its_electrons": {"method": "r²SCAN", "percent_reflected_at_0.15_eV_below_the_Fermi_level_at_it_and_0.15_eV_above": [10, 11, 12], "least_and_most_Bader_charge_e": {"between_the_crystals": {"Au": [-0.02, 0.01]}, "in_the_lower_crystal": {"Au": 0.0}}}, "structure": {"repeat_in_the_plane_A": [[2.9164, 0.0, 0.0], [1.4582, 13.2851, 0.0]], "lower_crystal": {"fills_the_heights_below_A": 1.023, "vectors_A": [[-2.9164, 0.0, 0.0], [1.4582, -13.2851, 0.0], [0.0, 2.8811, 0.4527]], "atoms_A": [["Au", 2.187, 6.643, 7.134]]}, "atoms_between_A": [["Au", 3.645, 9.041, 1.242], ["Au", 3.645, 11.936, 1.702], ["Au", 2.187, 1.535, 2.162], ["Au", 2.187, 4.396, 2.61], ["Au", 2.187, 7.265, 3.053], ["Au", 2.186, 10.16, 3.489], ["Au", 2.186, 13.077, 3.963], ["Au", 0.728, 2.662, 4.452], ["Au", 0.728, 5.491, 4.886], ["Au", 3.644, 8.372, 5.292], ["Au", 3.644, 11.304, 5.72], ["Au", 2.186, 0.931, 6.248], ["Au", 2.186, 3.772, 6.785], ["Au", 2.186, 6.585, 7.131], ["Au", 2.185, 9.529, 7.488], ["Au", 2.186, 12.422, 7.967], ["Au", 0.728, 2.025, 8.57], ["Au", 0.727, 4.901, 9.13], ["Au", 3.643, 7.815, 9.284], ["Au", 3.642, 10.597, 9.746], ["Au", 2.186, 0.136, 10.244], ["Au", 2.187, 3.068, 10.875], ["Au", 2.186, 6.432, 11.253], ["Au", 3.654, 8.825, 11.984], ["Au", 2.184, 11.483, 12.023], ["Au", 0.728, 1.095, 12.492], ["Au", 0.727, 4.67, 12.814], ["Au", 3.733, 7.105, 14.269], ["Au", 2.202, 9.749, 14.269], ["Au", 3.642, 12.551, 14.269], ["Au", 2.186, 2.736, 14.269], ["Au", 0.727, 4.67, 15.724], ["Au", 0.728, 1.095, 16.046], ["Au", 2.184, 11.483, 16.515], ["Au", 3.654, 8.825, 16.554], ["Au", 2.186, 6.432, 17.285], ["Au", 2.187, 3.068, 17.663], ["Au", 2.186, 0.136, 18.294], ["Au", 3.642, 10.597, 18.792], ["Au", 3.643, 7.815, 19.254], ["Au", 0.727, 4.901, 19.408], ["Au", 0.728, 2.025, 19.968], ["Au", 2.186, 12.422, 20.571], ["Au", 2.185, 9.529, 21.049], ["Au", 2.186, 6.585, 21.407], ["Au", 2.186, 3.772, 21.753], ["Au", 2.186, 0.931, 22.29], ["Au", 3.644, 11.304, 22.818], ["Au", 3.644, 8.372, 23.246], ["Au", 0.728, 5.491, 23.652], ["Au", 0.728, 2.662, 24.086], ["Au", 2.186, 13.077, 24.575], ["Au", 2.186, 10.16, 25.049], ["Au", 2.187, 7.265, 25.485], ["Au", 2.187, 4.396, 25.928], ["Au", 2.187, 1.535, 26.376], ["Au", 3.645, 11.936, 26.836], ["Au", 3.645, 9.041, 27.296]], "upper_crystal": {"fills_the_heights_above_A": 27.515, "vectors_A": [[2.9164, 0.0, 0.0], [-1.4582, 13.2851, 0.0], [0.0, -2.8811, 0.4527]], "atoms_A": [["Au", 2.187, 6.643, 21.403]]}}, "notes_on_the_results": {"doubts": ["Its disturbed atoms lie in separate layers, or spread over more than 9 Å, so it may include a fault beside the named boundary, and its values are those of the whole.", "Few or none of the search's random starts led straight to this form, so a lower one may well exist.", "The bicrystal in which it was searched was distorted even in its grains' middles, so thicker grains may have another form."]}, "run_times": ["r²SCAN relaxation between two leads, in our DFT code (88 atoms): 15 s on one H100.", "r²SCAN transmission in our DFT code (124 atoms): 328 s on one H100.", "PBEsol transmission in our DFT code (124 atoms): 224 s on one H100.", "LAK transmission in our DFT code (124 atoms): 305 s on one H100.", "PBEsol+SOC transmission in our DFT code (124 atoms): 1,008 s on one H100."]}